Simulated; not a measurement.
{"formula": "InZrTe2", "space_group": "R3m", "property": "electric field gradients and quadrupole couplings", "method": {"name": "r²SCAN+rVV10", "program": "our DFT code", "known_error": "In our tests on 74 crystals, 83 quadrupole couplings of various elements lay typically 10% from the measured ones, and within 25% four times in five, though small ones can be far off."}, "notes": ["The gradients are for atoms at rest. Vzz is the tensor's principal value of largest size. A coupling is the size of eQVzz/h, for the isotope's tabulated quadrupole moment Q (Stone, IAEA, INDC(NDS)-0833, 2021). A site's number counts its element's sites in the structure's order.", "Spin–orbit coupling is left out, which can move the gradients at and beside In and Te. In our tests it moved some heavy elements' by next to nothing, and Bi's in Bi₂Se₃ by over half."], "caution": "Some of these results are doubtful; see the notes after them.", "values": {"sites": {"In": {"Vzz_1e21_V_per_m2": 1.49, "asymmetry": 0.0, "Vzz_axis": "along c", "isotope": "115In", "quadrupole_coupling_size_MHz": 27.8, "highest_NQR_line_MHz": 4.63}, "Zr": {"Vzz_1e21_V_per_m2": -4.07, "asymmetry": 0.0, "isotope": "91Zr", "quadrupole_coupling_size_MHz": 17.3, "highest_NQR_line_MHz": 5.2}, "Te1": {"Vzz_1e21_V_per_m2": 7.6, "asymmetry": 0.0}, "Te2": {"Vzz_1e21_V_per_m2": 9.64, "asymmetry": 0.0}}}, "structure": {"cell": {"a": 3.944, "c": 25.97}, "sites": [["In", "3a", 0, 0, 0], ["Zr", "3a", 0, 0, 0.1638], ["Te", "3a", 0, 0, 0.567], ["Te", "3a", 0, 0, 0.7598]], "relaxed_in": "r²SCAN+rVV10", "starting_structure": "a calculated one from the Alexandria database"}, "ground_state": {"method": "r²SCAN+rVV10", "program": "our DFT code", "energy_above_hull_meV_per_atom": 72, "magnetic_order": "none"}, "repeats": [{"of": "a calculation of field gradients", "report": ["Electric field gradients at In, by VASP in r²SCAN+rVV10, for the crystal at rest. Vzz is the tensor's principal value of largest size, in 10²¹ V/m², and η its asymmetry. C_Q is the size of eQVzz/h, for ¹¹⁵In, which has spin 9/2 and Q = +772 mb. Every atom is held where it was in our DFT code's calculation of the field gradients.", "In: Vzz = +1.63 along c and η = 0, so ¹¹⁵In has C_Q = 30.5 MHz and its highest NQR line at 5.08 MHz.", "Vzz at other sites: Zr −4.00, Te1 +7.13, Te2 +9.11.", "Spin–orbit coupling is left out, which can move the gradients at and beside In and Te.", "In our tests in r²SCAN, gradients of over 10²¹ V/m² differed between the two codes by 2.5% in the median, and by 14% or more at one site in ten.", "The number of sites follows from the structure, which the repeat holds, so it isn't checked."]}], "notes_on_the_results": {"notes": ["By Löwdin's projections, In's p orbital along the axis of Vzz holds 0.41 electrons, and the two across it 0.42 each on average. These counts move charge from anions to cations, so they compare only between sites with like neighbours, and to about 0.03 electron. In our tests an imbalance of under 0.2 electron followed the gradient poorly.", "At Zr, Te1 and Te2, a coarser mesh of k-points may change the gradient by up to a quarter, or by 0.04 × 10²¹ V/m² where it is small."]}, "run_times": {"this_property": ["Our DFT code, r²SCAN+rVV10 single point with electric field gradients, 2 runs (4 atoms): 11 s (4,096 k-points) and 54 s (10,800 k-points) on 16 vCPUs.", "Our DFT code, r²SCAN+rVV10 single point (4 atoms, 2,646 k-points): 19 s on 16 vCPUs (Intel Xeon).", "Together these used 22 vCPU-minutes."]}}